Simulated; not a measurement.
{"material": "P6₃/mmc VP(10-10) on Pmmn TaNi₃(010)", "family": "joints between two conductors", "design": {"substrate": "TaNi3", "film": "VP", "fit": 1}, "method": "One abrupt interface between two stoichiometric slabs in vacuum, at 0 K, with the film strained to the substrate. Indices are on the axes of each space group's standard setting. Each crystal was relaxed beforehand in r²SCAN+rVV10 in VASP. The learned potential PET-MAD ranked its faces and endings, and with D3 chose the arrangement, and but for magnetic metals and some other magnets set the film's thinning and inner displacements and each slab's far face, which DFT holds as they are. r²SCAN+rVV10 in our DFT code (PAW, 480 eV, dipole correction) relaxed up to 6 Å on each side of the interface, and the same atoms of each slab alone, for up to three pairs of endings. The values are those of the pair with the highest work of separation less the cost of its two cuts, which is the potential's less what the bare slabs gain in DFT.", "check_against_measurements": {"summary": "The works were compared with published values for 30 pairs. The 6 pairs of solid elements, whose values rest on estimated surface energies, were 0.27 J/m² off (root mean square), but the 24 of a metal on a carbide, nitride or boride, mostly measured as liquid drops and then raised by 28% (the median by which the solid metals' calculated surface energies exceed their liquids' measured surface tensions), were 1.3 J/m² too high on average, and their differences hardly beat predicting none (1.15 against 1.26 J/m²). The work functions of 41 faces, nearly all of elements, were 0.31 eV off, and 0.11 eV too low on average. Works between other compounds, and the distance, are unchecked. About a fifth of the library was added after this comparison: most of its magnets, ordered alloys and semimetals, every crystal of over 24 atoms, and those with Pr, Nd or a noble gas.", "properties": {"work of separation": {"bar": "missed, with an error in a change of 1.18 J/m², against a bar of 0.45 and 1.44 for predicting no change", "least_change_taken_as_resolved": "1.45 J/m²"}, "contact potential": {"bar": "missed, with an error in a change of 0.41 eV, against a bar of 0.30 and 0.82 for predicting no change", "least_change_taken_as_resolved": "0.45 eV"}}}, "warnings": ["Nothing tests how far the two crystals would react in time, or whether this interface could be grown. Other faces, endings or oxygen contents can give very different values."], "caution": "Some of these results are doubtful; see the notes after them.", "substrate": {"formula": "TaNi3", "space_group": "Pmmn", "lattice_lengths_A": [4.198, 5.043, 4.493], "face": "(010)", "cells_in_the_ending": 1, "outer_planes_before_relaxing": "Ni, TaNi at 1.3 Å, Ni₂ at 2.5 Å (the cut goes through a plane of Ni₂, and leaves it partly filled, with Ni)", "on_the_relaxed_bare_face": "each element's outermost atom lies at a depth of 0.0 Å for Ni and 1.2 Å for Ta", "bare_work_function_eV": 4.47}, "film": {"formula": "VP", "space_group": "P6_3/mmc", "lattice_lengths_A": [3.137, 3.137, 6.195], "face": "(10-10)", "cells_in_the_ending": 1, "outer_planes_before_relaxing": "P, V₂ at 0.9 Å, P at 1.8 Å, P at 2.7 Å", "on_the_relaxed_bare_face": "each element's outermost atom lies at a depth of 0.0 Å for P and 1.1 Å for V", "note": "The lattice lengths are the unstrained crystal's, and the bare levels the strained film's.", "bare_work_function_eV": 4.93}, "fit": "2 cells of VP(10-10) on 2 of TaNi₃(010), with [1-210] along [10-1], in 37.7 Å² and 80 atoms; the film is strained by +2.0% and −4.8% in the plane and +1.4% along its normal", "values": {"work_of_separation_J_per_m2": 4.61, "shortest_distance_across_A": 2.31, "contact_potential_eV": 0.46}, "standard_errors": {}, "definitions": {"work_of_separation_J_per_m2": "The energy to part the interface into two relaxed slabs, with the film still strained.", "shortest_distance_across_A": "The shortest distance between an atom of the substrate and one of the film.", "contact_potential_eV": "The film's work function less the substrate's, on the bare faces that join."}, "search": ["the learned potential PET-MAD, with D3's dispersion, relaxed 30 placings of 3 pairs of endings, and has a work of separation of 4.80 J/m² for this one", "TaNi₃ ends, before relaxing and in one cell of its face, in Ni, TaNi at 1.3 Å, Ni₂ at 2.5 Å (the cut goes through a plane of Ni₂, and leaves it partly filled, with Ni)", "VP ends, before relaxing and in one cell of its face, in P, V₂ at 0.9 Å, P at 1.8 Å, P at 2.7 Å"], "other_endings": ["in the same DFT with TaNi₃ ending in Ni₂, TaNi at 1.3 Å, Ni₂ at 2.5 Å, which ranks 0.34 J/m² behind: contact potential +0.17 eV and work of separation 4.03 J/m², with a bare work function of 4.76 eV for TaNi₃ and P–Ni nearest across (its joined cell's furthest atom, of Ni, moved 0.73 Å)", "in the same DFT with TaNi₃ ending in TaNi, Ni₂ at 1.3 Å, TaNi at 2.5 Å, which ranks 0.56 J/m² behind: contact potential +1.07 eV and work of separation 3.81 J/m², with a bare work function of 3.87 eV for TaNi₃ and P–Ni nearest across (its joined cell's furthest atom, of P, moved 2.47 Å; less sure, for a rearranged joined cell)"], "bonding": "shortest distance across 2.31 Å (P–Ni, the film's atom first); contacts within 1.17 times their covalent radii and 0.7 Å of both atoms' shortest: P–Ni 18.6 per nm² at 2.31–2.65 Å, V–Ni 26.5 per nm² at 2.44–2.92 Å, P–Ta 10.6 per nm² at 2.61–2.71 Å, V–Ta 5.3 per nm² at 2.74–2.77 Å", "structure": {"cell_A": [[4.198, 4.493, 0.0], [-4.198, 4.493, 0.0], [0.0, 0.0, 40.32]], "symbols": "Ni Ta Ni Ni Ni Ta Ni Ni Ni Ta Ni Ni Ni Ta Ni Ni Ni Ta Ni Ni Ni Ta Ni Ni Ni Ta Ni Ni Ni Ta Ni Ni Ni Ta Ni Ni Ni Ta Ni Ni P V V P P V V P P V V P P V V P P V V P P V V P P V V P P V V P P V V P P V V P", "substrate_atoms": 40, "positions_from_the_learned_potential_A": [[0.0, 2.91, 7.36], [2.1, 3.84, 8.41], [0.0, 0.75, 8.29], [-2.1, 6.04, 9.56], [0.0, 2.91, 9.68], [-0.0, 0.68, 10.83], [2.1, 3.69, 10.86], [-0.0, 2.96, 12.13], [-2.1, 6.03, 12.13], [2.1, 3.82, 13.38], [-0.0, 0.81, 13.38], [-2.1, 6.03, 14.65], [0.0, 2.96, 14.64], [0.0, 0.67, 15.9], [2.1, 3.67, 15.89], [0.0, 2.95, 17.11], [-2.1, 6.03, 17.21], [2.08, 3.81, 18.34], [0.0, 0.83, 18.47], [-0.03, 3.04, 19.64], [0.0, 7.4, 7.36], [-2.1, 3.84, 8.41], [0.0, 5.24, 8.29], [2.1, 6.04, 9.56], [0.0, 7.41, 9.68], [-0.0, 5.17, 10.83], [-2.1, 3.69, 10.86], [-0.0, 7.45, 12.13], [2.1, 6.03, 12.13], [-2.1, 3.82, 13.38], [0.0, 5.31, 13.38], [2.1, 6.03, 14.63], [0.0, 7.45, 14.67], [-0.0, 5.18, 15.91], [-2.1, 3.69, 15.9], [0.01, 7.47, 17.25], [2.1, 6.01, 17.13], [-2.05, 3.74, 18.38], [-0.0, 5.3, 18.47], [2.11, 5.93, 19.64], [2.07, 5.59, 32.96], [-2.05, 3.28, 31.83], [-0.1, 1.16, 31.83], [-0.03, 7.83, 31.09], [-1.08, 2.22, 30.07], [1.01, 6.73, 29.19], [3.13, 4.45, 29.19], [-1.08, 6.71, 28.25], [2.07, 5.59, 27.4], [-2.13, 3.34, 26.46], [-0.03, 1.1, 26.46], [-0.03, 7.84, 25.52], [-1.08, 2.21, 24.66], [1.02, 6.71, 23.73], [3.1, 4.46, 23.73], [-1.07, 6.68, 22.79], [2.02, 5.58, 21.89], [-2.2, 3.39, 21.16], [-0.02, 1.01, 21.09], [0.04, 7.77, 19.78], [-0.03, 3.34, 32.96], [0.05, 5.52, 31.83], [2.0, 3.41, 31.83], [-2.13, 5.59, 31.09], [1.02, 4.46, 30.07], [-1.09, 4.48, 29.19], [1.03, 2.2, 29.19], [-3.18, 4.46, 28.25], [-0.03, 3.34, 27.4], [-0.03, 5.59, 26.46], [2.07, 3.34, 26.46], [-2.13, 5.59, 25.52], [1.02, 4.47, 24.66], [-1.07, 4.46, 23.73], [1.02, 2.23, 23.73], [-3.18, 4.49, 22.86], [-0.01, 3.32, 21.89], [-0.14, 5.52, 20.97], [2.19, 3.33, 21.04], [-2.29, 5.94, 19.63]], "relaxed_positions_A": [[0.0, 2.91, 7.36], [2.1, 3.84, 8.41], [0.0, 0.75, 8.29], [-2.1, 6.04, 9.56], [0.0, 2.91, 9.68], [-0.0, 0.68, 10.83], [2.1, 3.69, 10.86], [-0.0, 2.96, 12.13], [-2.1, 6.03, 12.13], [2.1, 3.82, 13.38], [0.0, 0.81, 13.38], [-2.1, 6.02, 14.66], [-0.0, 2.95, 14.64], [0.01, 0.66, 15.9], [2.1, 3.67, 15.88], [-0.01, 2.94, 17.13], [-2.09, 6.01, 17.21], [2.09, 3.78, 18.34], [0.02, 0.85, 18.5], [-0.04, 3.07, 19.67], [0.0, 7.4, 7.36], [-2.1, 3.84, 8.41], [0.0, 5.24, 8.29], [2.1, 6.04, 9.56], [0.0, 7.41, 9.68], [-0.0, 5.17, 10.83], [-2.1, 3.69, 10.86], [-0.0, 7.45, 12.13], [2.1, 6.03, 12.13], [-2.1, 3.82, 13.38], [0.0, 5.31, 13.38], [2.1, 6.02, 14.63], [0.01, 7.44, 14.65], [0.01, 5.17, 15.91], [-2.09, 3.68, 15.89], [0.01, 7.44, 17.2], [2.11, 5.99, 17.14], [-2.08, 3.7, 18.38], [-0.01, 5.27, 18.48], [2.13, 5.9, 19.66], [2.04, 5.69, 33.06], [-2.08, 3.38, 31.93], [-0.13, 1.26, 31.93], [-0.06, 7.93, 31.2], [-1.11, 2.32, 30.17], [0.98, 6.83, 29.29], [3.11, 4.55, 29.29], [-1.11, 6.81, 28.35], [2.04, 5.69, 27.5], [-2.16, 3.44, 26.56], [-0.06, 1.2, 26.56], [-0.06, 7.93, 25.62], [-1.1, 2.32, 24.75], [1.0, 6.8, 23.8], [3.07, 4.57, 23.8], [-1.1, 6.8, 22.84], [2.01, 5.71, 21.96], [-2.22, 3.5, 21.14], [-0.04, 1.16, 21.19], [-0.01, 7.99, 19.89], [-0.06, 3.44, 33.06], [0.02, 5.62, 31.93], [1.97, 3.51, 31.93], [-2.16, 5.69, 31.2], [0.99, 4.56, 30.17], [-1.12, 4.58, 29.29], [1.01, 2.3, 29.29], [-3.21, 4.56, 28.35], [-0.06, 3.44, 27.5], [-0.06, 5.69, 26.56], [2.04, 3.44, 26.56], [-2.16, 5.69, 25.62], [0.99, 4.56, 24.75], [-1.09, 4.57, 23.8], [0.99, 2.33, 23.79], [-3.2, 4.57, 22.93], [-0.04, 3.46, 21.94], [-0.12, 5.67, 20.99], [2.15, 3.46, 21.06], [-2.26, 5.94, 19.71]], "largest_force_eV_per_A": 0.078}, "notes_on_the_results": {"warnings": ["The joined cell has rearranged, moving an atom of Ni in TaNi₃ by 2.6 Å, and another search could end elsewhere.", "Alone, the slab of TaNi₃ has rearranged, moving an atom of Ni by 2.5 Å, much as in the joined cell. Its bare levels are that slab's, and the work is measured against it."]}, "run_times": ["structure search with the learned potential PET-MAD and D3 (80 atoms): 165 s on 16 vCPUs (Intel Xeon).", "r²SCAN+rVV10 relaxation of a slab in our DFT code, 7 runs (40 to 80 atoms): 80 to 455 s each on 16 vCPUs (AMD EPYC, Intel Xeon).", "r²SCAN+rVV10 single point of a slab in our DFT code, 7 runs (40 to 80 atoms): 39 to 345 s each on 16 vCPUs (AMD EPYC, Intel Xeon)."]}